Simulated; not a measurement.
{"formula": "Ti2VAu", "space_group": "P4_2/mmc", "property": "magnetic ground state among collinear orders", "method": {"name": "r²SCAN", "program": "dft", "known_error": "On metals of V to Ni other than oxides and halides in our tests, it told rightly whether a magnet has a net moment or is an antiferromagnet in 82 of 96, made strong magnets' net moments 14% too large on average, and gave moments to 13 of 22 that have no magnetic order. Its competing phases and elements may have used any of our builds. Put on one zero, their energies agreed within 0.13 meV per atom in nine of ten, but about one magnetic run in fifty ended in another state."}, "notes": ["The moments are spins alone, and a site's is that within a sphere whose radius is about 0.4 of its atom's shortest bond.", "The values with spin–orbit coupling rest on a further run, with no atom moved and the spins started along c. All the others leave it out.", "Plain r²SCAN's moments in the antiferromagnetic metals that we tested were about right where the measured ones are large, but 1 to 2 μB too high where those are about 2 μB or less. Plain r²SCAN also gives moments, small or large, to many metals that have no magnetic order."], "caution": "Some of these results are doubtful; see the notes after them.", "values": {"magnetic_order": "antiferromagnetic", "kind_of_order_is_decided_in_this_method": true, "net_moment_μB_per_formula_unit": 0.0, "site_moments_μB": {"V": [1.64, -1.64]}, "with_spin_orbit": {"sizes_of_spin_moments_μB": {"V": 1.63}}, "without_it_on_the_same_k_points": {"sizes_of_spin_moments_μB": {"V": 1.64}}, "list_of_orders": [{"order": "the ground state's order (spins opposed in all of the V–V pairs at 2.50 Å and none at 5.01 Å)", "energy_meV_per_magnetic_atom": -133}, {"order": "spins opposed in all of the V–V pairs at 2.50 Å and half at 5.01 Å", "energy_meV_per_magnetic_atom": -98}, {"order": "spins opposed in all of the V–V pairs at 2.50 Å and all at 5.01 Å", "energy_meV_per_magnetic_atom": -71}, {"order": "spins opposed in half of the V–V pairs at 2.50 Å and none at 5.01 Å (1.2 μB on V)", "energy_meV_per_magnetic_atom": -62}, {"order": "parallel spins (0.7 μB on V)", "energy_meV_per_magnetic_atom": 0}]}, "structure": {"cell": {"a": 5.025, "c": 5.034}, "sites": [["Ti", "4j", 0.2514, 0, 0], ["V", "2f", 0.5, 0.5, 0.25], ["Au", "2c", 0, 0.5, 0]], "relaxed_in": "r²SCAN", "starting_structure": "a calculated one from the Open Quantum Materials Database"}, "ground_state": {"method": "r²SCAN", "program": "dft", "energy_above_hull_meV_per_atom": 0}, "notes_on_the_results": {"notes": ["By their coarse meshes of k-points, the list's energies can be several meV off.", "Spins are opposed in all of the V–V pairs at 2.52 Å. The spins form alternating (001) layers, 2.5 Å apart.", "This is the lowest state found from 12 collinear starts. The list's distances and energies, per V, are from rougher runs with fewer k-points, on the structure relaxed from parallel spins. With the two compared states relaxed and with the full k-points, this state lies 142 meV per V below parallel spins. The list leaves out further states, from −61 up."]}}